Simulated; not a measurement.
{"formula": "Sr2ZnAs2", "space_group": "Cmc2_1", "property": "electric field gradients and quadrupole couplings", "method": {"name": "r²SCAN+rVV10", "program": "dft", "known_error": "In our tests on 74 crystals, 83 quadrupole couplings of various elements lay typically 10% from the measured ones, and within 25% four times in five, though small ones can be far off."}, "notes": ["The gradients are for atoms at rest. Vzz is the tensor's principal value of largest size. A coupling is the size of eQVzz/h, for the isotope's tabulated quadrupole moment Q (Stone, IAEA, INDC(NDS)-0833, 2021). A site's number counts its element's sites in the structure's order."], "caution": "Some of these results are doubtful; see the notes after them.", "values": {"sites": {"Sr1": {"Vzz_1e21_V_per_m2": 3.48, "asymmetry": 0.34, "isotope": "87Sr", "quadrupole_coupling_size_MHz": 25.7, "highest_NQR_line_MHz": 4.23}, "Sr2": {"Vzz_1e21_V_per_m2": 4.81, "asymmetry": 0.39, "isotope": "87Sr", "quadrupole_coupling_size_MHz": 35.5, "highest_NQR_line_MHz": 5.84}, "Zn": {"Vzz_1e21_V_per_m2": -2.93, "asymmetry": 0.79, "isotope": "67Zn", "quadrupole_coupling_size_MHz": 8.65, "highest_NQR_line_MHz": 2.37}, "As1": {"Vzz_1e21_V_per_m2": -11.4, "asymmetry": 0.73, "Vzz_axis": "at 86° to its shortest bond (to Zn)", "isotope": "75As", "quadrupole_coupling_size_MHz": 86.1, "highest_NQR_line_MHz": 46.8}, "As2": {"Vzz_1e21_V_per_m2": -13.9, "asymmetry": 0.96, "Vzz_axis": "along a", "isotope": "75As", "quadrupole_coupling_size_MHz": 104, "highest_NQR_line_MHz": 59.7}}}, "structure": {"cell": {"a": 4.323, "b": 16.443, "c": 7.539}, "sites": [["Sr", "4a", 0, 0.0326, 0], ["Sr", "4a", 0, 0.2065, 0.3288], ["Zn", "4a", 0, 0.4075, 0.1462], ["As", "4a", 0, 0.1659, 0.7259], ["As", "4a", 0, 0.4372, 0.7949]], "relaxed_in": "r²SCAN+rVV10", "starting_structure": "a calculated one from the Open Quantum Materials Database"}, "ground_state": {"method": "r²SCAN+rVV10", "program": "dft", "energy_above_hull_meV_per_atom": 5, "magnetic_order": "none"}, "notes_on_the_results": {"notes": ["By Löwdin's projections, As1's p orbital along the axis of Vzz holds 1.48 electrons, and the two across it 1.39 each on average; As2's p orbital along the axis of Vzz holds 1.45 electrons, and the two across it 1.36 each on average. These counts move charge from anions to cations, so they compare only between sites with like neighbours, and to about 0.03 electron. In our tests an imbalance of under 0.2 electron followed the gradient poorly.", "Where the asymmetry is near 1, Vzz's sign and axis say little.", "The remaining notes are on the crystal's structure and ground state.", "The crystal lies 5 meV per atom above another structure of this formula, one built by analogy with a form of Ba₂ZnAs₂, in space group Ibam.", "At its size, the gap in r²SCAN+rVV10 is typically 20 to 40% too narrow, by our tests, and can be under half the real one."]}, "run_times": {"this_property": ["r²SCAN+rVV10 single point with electric field gradients (10 atoms, 160 k-points): 29 s on 4 vCPUs (AMD EPYC).", "r²SCAN+rVV10 single point (10 atoms, 160 k-points): 41 s on 4 vCPUs (AMD EPYC).", "Together these used 4.7 vCPU-minutes."]}}